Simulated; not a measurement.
{"formula": "Al2MoF9", "space_group": "P-3m1", "property": "orbital make-up of the electronic states", "method": {"name": "r²SCAN+U (U = 2.7 eV on Mo), with Löwdin's projections of the states", "program": "our DFT code", "known_error": "In our tests on eleven compounds of Cr to Ni, VASP's U, which acts on other orbitals than our DFT code's, gave the d states 1 to 9 points more of the valence edge, in one made the lowest empty state another band's, and moved the d states' centre up by up to 0.4 eV and the anion's p down by up to 0.6 in the five where those were compared, while another choice of orbitals often changes a share by 10 to 60% of itself."}, "notes": ["Our DFT code projects the states on free atoms' orbitals, made orthogonal by Löwdin's method, and our own script averages over energy, so counts and shares are approximate.", "A shell's centre is the mean energy of the middle 80% of its filled states, over all its element's atoms, and its marks are the means around their 10% and 90% points. Its count includes its share of the bonds, so a formally empty shell has one too.", "What a shell has below the lowest energy that is counted, as in the 2s bands of N, O and F, is left out, so its count can be short.", "Energies are from the valence-band top, and states are counted down to −12 eV. A shell may have gaps between its marks, so its centre is a mean and needn't be a level. Weight in a distant band can pull a mark far out, and the centre too.", "The U lowers the filled states of the shell that it acts on and raises the empty ones, so these figures depend on its size.", "The shares of the highest filled and the lowest empty state are means over any states that are degenerate with them. Those within 0.3 eV can differ, since a flatter band nearby can outweigh that state.", "The rest of the states lies in shells that aren't named, such as most elements' outer s, or in no orbital, as between the atoms. Most metals' empty p shells aren't projected on, so their neighbours' counts and shares take in part of that weight.", "The remaining notes are on the crystal's structure and ground state.", "The gap in r²SCAN+U may be too narrow, but a U on Mo or W can also open a gap in a crystal that is really a metal.", "r²SCAN+U can choose the wrong magnetic order, or give one to a crystal that really has none."], "values": {"filled_shells": {"Al 3p": {"electrons_per_atom": 0.5, "centre_eV": -6.22, "lower_mark_eV": -7.2, "upper_mark_eV": -4.1}, "Mo 4d": {"electrons_per_atom": 3.8, "centre_eV": -2.42, "lower_mark_eV": -6.5, "upper_mark_eV": -0.1}, "F 2p": {"electrons_per_atom": 5.7, "centre_eV": -4.68, "lower_mark_eV": -7.0, "upper_mark_eV": -3.2}}, "shares_within_0.3_eV_of_the_valence_band_top_percent": {"Mo 4d": 68, "F 2p": 29, "Al 3p": 1, "the rest": 2}, "shares_within_0.3_eV_of_the_conduction_band_bottom_percent": {"Mo 4d": 85, "F 2p": 9, "Al 3p": 1, "the rest": 6}, "shares_of_the_highest_filled_state_percent": {"Mo 4d": 66, "F 2p": 31, "Al 3p": 1, "the rest": 2}, "shares_of_the_lowest_empty_state_percent": {"Mo 4d": 75, "F 2p": 9, "the rest": 15}}, "structure": {"cell": {"a": 5.275, "c": 6.665}, "sites": [["Al", "2d", "1/3", "2/3", 0.3507], ["Mo", "1a", 0, 0, 0], ["F", "3f", 0.5, 0, 0.5], ["F", "6i", 0.1753, 0.8247, 0.1913]], "relaxed_in": "r²SCAN+U (U = 2.7 eV on Mo)", "starting_structure": "a calculated one, made by putting other elements into a structure from the Materials Project or the Crystallography Open Database and relaxing it with the learned potential PET-OMat"}, "ground_state": {"method": "r²SCAN+U", "program": "our DFT code", "energy_above_hull_meV_per_atom": 32, "magnetic_order": "antiferromagnetic"}, "run_times": {"this_property": ["Our DFT code, r²SCAN+U single point with density of states (24 atoms, 60 k-points, 594-point k-mesh for the density of states, spin-polarised): 43 s on 16 vCPUs (AMD EPYC)."]}}